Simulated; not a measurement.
{"formula": "Ba4Co3NbO12", "space_group": "P1", "property": "lattice thermal conductivity", "of": {"temperature_K": 300}, "method": {"name": "the phonons' Boltzmann equation with three-phonon, four-phonon and isotope scattering but none by spins, and wave-like tunnelling between branches, on forces from r²SCAN+U", "program": "The DFT code, phono3py 4.13 and FourPhonon 1.3, with our own scripts for the force constants", "known_error": "Our test against measurement left out runs that failed such a check."}, "notes": ["The crystal is taken as perfectly ordered, and any mixing of its elements on one kind of site, as in a solid solution, would usually lower the conductivity, and greatly if their masses differ widely.", "The forces are those of the antiferromagnetic state that was calculated, at 0 K. Heat that the spins carry is left out, and so is their scattering of phonons. That scattering would lower the lattice's part, above all where the spins are disordered. In our test at 300 K, MnF₂, MnO and MnTe, and NiO and Fe₂O₃ with a U, came out at 0.7 to 1.4 times their measured conductivities, but Cr₂O₃ at 3.4 times.", "An element's sites are numbered in the order in which the structure lists them.", "Wavevectors q are in the reciprocal axes of the conventional cell.", "The remaining notes are on the crystal's structure and ground state.", "In our tests on oxides, the gap in r²SCAN with a U missed measured ones by 0.5 eV on average, and was about as often too wide as too narrow.", "r²SCAN+U can choose the wrong magnetic order, or give one to a crystal that really has none.", "With a U, an order of the d orbitals can distort a crystal far more than it really does."], "caution": "Some of these results are doubtful; see the notes after them.", "structure": {"cell": {"a": 5.66, "b": 5.664, "c": 9.822, "alpha": 73.47, "beta": 89.92, "gamma": 60.08}, "sites": [["Ba", "1a", 0, 0, 0], ["Ba", "1a", 0.1548, 0.6912, 0.4669], ["Ba", "1a", 0.5828, 0.8343, 0.7511], ["Ba", "1a", 0.7429, 0.517, 0.2251], ["Co", "1a", 0.2805, 0.4366, 0.847], ["Co", "1a", 0.3731, 0.2558, 0.1128], ["Co", "1a", 0.461, 0.0816, 0.377], ["Nb", "1a", 0.8696, 0.261, 0.6086], ["O", "1a", 0.0349, 0.4954, 0.9772], ["O", "1a", 0.0762, 0.8477, 0.734], ["O", "1a", 0.0808, 0.3484, 0.7368], ["O", "1a", 0.1596, 0.1786, 0.4912], ["O", "1a", 0.2703, 0.0256, 0.2412], ["O", "1a", 0.2714, 0.4618, 0.2393], ["O", "1a", 0.4698, 0.4933, 0.9791], ["O", "1a", 0.472, 0.0557, 0.9826], ["O", "1a", 0.5708, 0.3488, 0.7377], ["O", "1a", 0.6618, 0.1775, 0.4924], ["O", "1a", 0.6634, 0.673, 0.4939], ["O", "1a", 0.7105, 0.0233, 0.2427]], "relaxed_in": "r²SCAN+U (U = 2.3 eV on Co)", "starting_structure": "a guess, made by putting other elements into another crystal's structure, and relaxing or resizing it with learned potentials"}, "values": {"conductivity_W_per_m_K": null}, "ground_state": {"method": "r²SCAN+U", "program": "dft", "energy_above_hull_meV_per_atom": 0, "magnetic_order": "antiferromagnetic"}, "notes_on_the_results": {"notes": ["Those differ slightly, which adds to the error of any difference between the runs, and can by itself fail a check.", "The conductivity isn't settled, since the fitted force constants miss the cubic forces by 27.2%, where the limit is 25%. That is a failure of the fit, which in a magnet or a metal can come of the electrons changing their state as the atoms move.", "The solution itself came to 5.87 W/(m K), as a mean over directions. That and the figures below may be far off, and count as no values. The force constants were fitted to the forces in 142 randomly displaced supercells, with Born charges found by perturbation theory with PBEsol+U, on the crystal as relaxed in that, with a U of 3.32 eV on Co.", "By direction, the solution came to 5.54 W/(m K) along a, 5.71 along b and 6.23 along c.", "The heat capacity is 2.54 MJ/(m³ K). In displacements as large as classical thermal motion's, the cubic forces are 15% of the harmonic ones. The strongest bonds set that figure, which says little of a loosely held atom. Over all the modes, most of which carry little heat, the phonons' widths are on average 1.5% of their frequencies. Four-phonon collisions make 3% of the scattering of those that carry the heat.", "Half of the heat is carried by phonons below 57 cm⁻¹, and nine tenths below 215, in a spectrum that reaches 788 and whose widest gap runs from 693 to 772. Half is carried by free paths of over 50 nm, in modes that hold 0.64% of the heat capacity. Half is carried by phonons that are faster than 3.0 km/s, and half by those that live longer than 15 ps. These medians follow whichever modes still carry the heat, so more scattering can raise them.", "By frequency, in steps of 50 cm⁻¹ from zero, the shares of the heat are 40, 34, 8, 6, 4 and 3%, with 5% above 300. By branch, counted from the lowest at each wavevector, the first 6 carry 22, 23, 23, 2, 3 and 2%, and the other 54 together 25%.", "These are the 8 modes with the largest shares of the heat on this mesh of 405 wavevectors, each with its number of equivalent wavevectors, its frequency, speed and lifetime, and their joint share: branch 3 at q = (0, 0, 1/5), ×2, 46 cm⁻¹, 5.8 km/s, 39 ps, 3.5%; branch 3 at q = (1/9, 1/9, 0), ×2, 46 cm⁻¹, 5.7 km/s, 33 ps, 2.9%; branch 3 at q = (1/9, 0, 0), ×2, 46 cm⁻¹, 5.7 km/s, 32 ps, 2.7%; branch 3 at q = (0, 1/9, 0), ×2, 47 cm⁻¹, 5.6 km/s, 30 ps, 2.4%; branch 3 at q = (0, 1/9, 1/5), ×2, 51 cm⁻¹, 5.5 km/s, 26 ps, 2.1%; branch 3 at q = (1/9, 0, −1/5), ×2, 54 cm⁻¹, 5.3 km/s, 22 ps, 1.5%; branch 1 at q = (0, 1/9, 0), ×2, 25 cm⁻¹, 3.6 km/s, 43 ps, 1.5%; branch 2 at q = (0, 1/9, 0), ×2, 28 cm⁻¹, 3.4 km/s, 47 ps, 1.4%. The modes nearest Γ also stand for the longer waves that the mesh misses, so their shares, and those of the lowest frequencies, depend on the mesh.", "It would be 3% higher without four-phonon scattering, the same with one isotope of each element, and 1% lower by relaxation times, which treat every collision as resisting the flow. Tunnelling between modes gives 8% of it, or 0.46 W/(m K), which is left out of the shares of the heat above. Our own correction for the longest sound waves, which phono3py's mesh samples poorly, gives 15% of the conductivity. In grains of 100 nm, whose walls scatter every phonon, it is 3.91 W/(m K), or 67% as much. That includes 0.46 W/(m K) of tunnelling, which was calculated again with the walls' scattering added to the modes' widths. Of the heat in those grains, tunnelling aside, half is carried below 76 cm⁻¹ and nine tenths below 263, and the lowest three branches carry 53%. With tunnelling, the conductivity within such a grain is 3.66 W/(m K) along a, 3.75 along b and 4.25 along c. Tunnelling isn't calculated again for the mean values without four-phonon scattering and with one isotope of each element, but is held at 0.46 W/(m K).", "By the fitted force constants, the lowest optical mode at Γ is 93 cm⁻¹, moving the atoms mostly along b, with 83% of its kinetic energy on Ba (38% on Ba4 and 20% on Ba3); and the lowest mode of the waves that double the cell, at q = (0, 0, 1/2), is 45 cm⁻¹, moving the atoms mostly along b, with 51% of its kinetic energy on Ba (22% on Ba2 and 21% on Ba3), 21% on O, 16% on Nb and 13% on Co. A mode can be low because its atoms are heavy, so these shares needn't show which atom is held most loosely.", "A separate calculation of its harmonic spectrum, by frozen waves, found no imaginary mode at its own wavevectors.", "The remaining notes are on the crystal's structure and ground state.", "The crystal's structure is within 0.1 Å of space group R3m.", "The crystal's relaxation began in space group R-3m with 20 atoms in the primitive cell, and didn't keep that symmetry."]}, "run_times": {"this_property": ["Drawing of randomly displaced supercells: 11 s on 4 vCPUs (Intel Xeon).", "r²SCAN+U single point, 140 runs (spin-polarised): from 2.8 min (120 atoms, 4 k-points) to 29 min (200 atoms, 9 k-points) on 16 vCPUs, summing to 24 h.", "r²SCAN+U single point, with its SCF unconverged, 5 runs (spin-polarised): from 30 min (160 atoms, 3 k-points) to 69 min (160 atoms, 6 k-points) on 16 vCPUs (AMD EPYC), summing to 3.5 h.", "r²SCAN+U single point, with its SCF unconverged (200 atoms, 4 k-points, spin-polarised): 31 min on 32 vCPUs (Intel Xeon).", "r²SCAN+U single point, 6 runs (spin-polarised): from 59 min (120 atoms, 2×2×2 k-mesh) to 3.2 h (160 atoms, 6 k-points) on 32 vCPUs, summing to 14 h.", "PBEsol+U single point, 3 runs (40 atoms, spin-polarised): from 21 s (16 k-points) to 97 s (96 k-points) on 16 vCPUs (AMD EPYC), summing to 2.6 min.", "PBEsol+U search for the lowest filling of the orbitals (40 atoms, 6 k-points, spin-polarised, light settings): 7.5 min on 4 vCPUs (AMD EPYC).", "PBEsol+U relaxation, 2 runs (40 atoms, spin-polarised): 81 s (84 k-points, 2 steps) and 2.7 min (45 k-points, 12 steps) on 16 vCPUs (AMD EPYC).", "PBEsol+U single point with band energies, 2 runs (40 atoms, 84 k-points, spin-polarised): 98 s (bands at 53 k-points) and 3.2 min (bands at 170 k-points) on 16 vCPUs (AMD EPYC).", "PBEsol+U DFPT permittivity and Born charges with their ground state (40 atoms, 84 k-points, 128-point k-mesh for the field's response in a reduced basis, spin-polarised): 22 min on 32 vCPUs (Intel Xeon).", "phono3py and FourPhonon, phonon Boltzmann transport with three-phonon scattering and randomly sampled four-phonon processes, after a fit of force constants to given forces (20 atoms, 405 three-phonon q-points): 73 min on 16 vCPUs (AMD EPYC).", "Together these used 940 vCPU-hours."]}}